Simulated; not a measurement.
{"formula": "Zr2Zn15Al2", "space_group": "R-3m", "property": "plasma frequency and Fermi velocity", "method": {"name": "r²SCAN", "program": "The DFT code and BoltzTraP2 26.3.1", "known_error": "In our tests on 28 metals, its plasma frequencies missed the measured ones by 13% in the median and were mostly too high, most of all in the magnets Fe and FeSn, at 1.7 and 2.6 times the measured."}, "notes": ["BoltzTraP2 interpolated the bands from 663 irreducible k-points. The sums over the Fermi surface are at 300 K, without spin–orbit coupling. The plasma frequency is Drude's, unscreened. All electrons are taken to have one mean free path λ, which isn't calculated. Correlations that make electrons heavier are left out."], "values": {"plasma_frequency_eV": 3.91, "rms_fermi_velocity_1e5_m_per_s": 6.08, "resistivity_times_mean_free_path_1e-16_ohm_m2": 20.5, "lowest_plasma_frequency_eV": 3.78, "highest_plasma_frequency_eV": 4.17, "resistivity_times_mean_free_path_along_best_axis_1e-16_ohm_m2": 17.4, "resistivity_times_mean_free_path_along_worst_axis_1e-16_ohm_m2": 22.5}, "structure": {"cell": {"a": 8.763, "c": 12.77}, "sites": [["Zr", "6c", 0, 0, 0.338], ["Zn", "9d", 0.5, 0, 0.5], ["Zn", "18f", 0.3065, 0, 0], ["Zn", "18h", 0.1603, 0.8397, 0.486], ["Al", "6c", 0, 0, 0.103]], "relaxed_in": "r²SCAN", "starting_structure": "a calculated one from the Alexandria database"}, "ground_state": {"method": "r²SCAN", "program": "dft", "energy_above_hull_meV_per_atom": 43, "magnetic_order": "none"}, "notes_on_the_results": {"notes": ["The plasma frequency is 3.78 eV in the ab plane and 4.17 along c, with a root mean square of 3.91. On their own k-mesh, these sums have 0.24 states per eV and atom at the Fermi level.", "The resistivity times λ is 22.5 × 10⁻¹⁶ Ω m² in the ab plane and 17.4 along c, with a harmonic mean of 20.5."]}, "run_times": {"this_property": ["r²SCAN single point with band energies, 7 runs (19 atoms, 175 k-points): from 10 s (bands at 98 k-points) to 47 s (bands at 320 k-points) on 16 vCPUs, summing to 3.1 min.", "BoltzTraP2, band interpolation and Boltzmann transport, 4 runs (19 atoms, 5 bands): from 4 s (44 irreducible k-points) to 6 s (663 irreducible k-points) on 4 vCPUs (Intel Xeon), summing to 20 s.", "Together these used 51 vCPU-minutes."]}}